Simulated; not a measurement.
{"formula": "SrNiAuSn2", "space_group": "P4/nmm", "property": "Mössbauer parameters", "of": {"nucleus": "119Sn"}, "method": {"name": "r²SCAN", "program": "dft", "known_error": "In our tests its isomer shifts missed 27 measured ones by 0.12 mm/s on average, and its splittings were typically a quarter off, and too large for tin(II)."}, "notes": ["The parameters are for atoms at rest. Velocities are for the γ ray of 23.87 keV. The splitting has the sign of eQVzz, for the excited level's tabulated quadrupole moment Q of −132 mb (Stone, IAEA, INDC(NDS)-0833, 2021). A site's number counts its element's sites in the structure's order.", "The isomer shift is against CaSnO₃ or SnO₂, from the density at the nucleus by a straight line that is fitted to the measured shifts of 27 sites. How well it ranks similar crystals hasn't been tested.", "Spin–orbit coupling is left out, which can move the gradients at and beside Au and Sn. In our tests it moved some heavy elements' by next to nothing, and Bi's in Bi₂Se₃ by over half."], "structure": {"origin_choice": 2, "cell": {"a": 4.633, "c": 10.482}, "sites": [["Sr", "2c", 0.25, 0.25, 0.2472], ["Ni", "2c", 0.25, 0.25, 0.6106], ["Au", "2a", 0.75, 0.25, 0], ["Sn", "2b", 0.75, 0.25, 0.5], ["Sn", "2c", 0.25, 0.25, 0.8496]], "relaxed_in": "r²SCAN", "starting_structure": "a guess, made by putting other elements into a known structure and scaling its cell"}, "values": {"sites": {"Sn1": {"isomer_shift_mm_per_s": 1.82, "quadrupole_splitting_mm_per_s": 0.59, "Vzz_1e21_V_per_m2": -7.14, "asymmetry": 0, "Vzz_axis": "along c"}, "Sn2": {"isomer_shift_mm_per_s": 1.93, "quadrupole_splitting_mm_per_s": 0.16, "Vzz_1e21_V_per_m2": -1.94, "asymmetry": 0, "Vzz_axis": "along c (towards a neighbouring Ni)"}}, "mean_isomer_shift_mm_per_s": 1.87}, "ground_state": {"method": "r²SCAN", "program": "dft", "energy_above_hull_meV_per_atom": 58, "magnetic_order": "none"}, "notes_on_the_results": {"notes": ["By Löwdin's projections, Sn1's valence shell holds 1.41 s and 2.86 p electrons, of which the p orbital along the axis of Vzz holds 1.05 electrons, and the two across it 0.91 each on average; Sn2's valence shell holds 1.44 s and 3.00 p electrons, of which the p orbital along the axis of Vzz holds 0.97 electrons, and the two across it 1.02 each on average. These counts move charge from anions to cations, so they compare only between sites with like neighbours, and to about 0.03 electron. In our tests an imbalance of under 0.2 electron followed the gradient poorly. In a few test crystals an s electron was worth about +3.6 mm/s of shift, and a p electron −0.4."]}, "run_times": {"this_property": ["r²SCAN single point with electric field gradients (10 atoms, 1,800 k-points): 23 s on 16 vCPUs (AMD EPYC).", "r²SCAN single point with electric field gradients (10 atoms, 784 k-points): 30 s on 4 vCPUs (AMD EPYC).", "r²SCAN single point (10 atoms, 384 k-points): 31 s on 4 vCPUs (AMD EPYC).", "Together these used 10 vCPU-minutes."]}}